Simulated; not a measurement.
{"formula": "Nb3Au2", "space_group": "I4/mmm", "property": "lattice thermal conductivity", "of": {"temperature_K": 300}, "method": {"name": "the phonons' Boltzmann equation with three-phonon, four-phonon and isotope scattering but none by electrons, and wave-like tunnelling between branches, on forces from r²SCAN", "program": "The DFT code, phono3py 4.13 and FourPhonon 1.3, with our own scripts for the force constants", "known_error": "In our test on six metals, against the lattice's part in published calculations that have the electrons' scattering, three came within 15% and three were about 2 to 4 times too high, and four carbides and nitrides that we checked for their high values were 4 to 9 times too high."}, "notes": ["The conductivity is a mean over directions, for the perfect lattice as it is at 0 K, whether or not that survives to this temperature.", "The force constants were fitted to the forces in 102 randomly displaced supercells, without the long-range forces of Born charges, which need a gap.", "In r²SCAN the crystal has no gap, or one of under 0.1 eV. Heat that electrons carry, which is most of a good metal's, is left out, and so is their scattering of phonons. In our test, InAs, InSb and black phosphorus, whose calculated gaps are under 0.1 eV, came within 13% of their measured conductivities. Cu, TiC and θ-TaN came within 15% of the lattice's part in published calculations that have that scattering, but W was 4 times as high. Al was about 2 to 3.5 times as high as published even without it.", "The strongest bonds set the cubic forces' share, which says little of a loosely held atom.", "The carriers' medians are weighted by the heat that each mode carries, and that of the free path needn't be the product of the other two. These medians follow whichever modes still carry the heat, so more scattering can raise them.", "Branches are counted from the lowest at each wavevector.", "The phonons' mesh has 3,610 wavevectors, and a listed mode's share of the heat is that of all its equivalent wavevectors together. The modes nearest Γ also stand for the longer waves that the mesh misses, so their shares, and those of the lowest frequencies, depend on the mesh.", "Tunnelling between branches is in the conductivity, and is left out of the shares of the heat and of the medians. Tunnelling isn't calculated again for any figure in grains, with one isotope or without four-phonon scattering.", "The grains' walls are taken to scatter every phonon.", "The heat capacity and the diffusivity too are the vibrations' alone.", "The supercells' electrons are smeared by 0.2 eV, which weakens any anomaly that comes from the Fermi surface.", "Wavevectors q are in the reciprocal axes of the conventional cell.", "The values leave out spin–orbit coupling."], "structure": {"cell": {"a": 3.403, "c": 15.275}, "sites": [["Nb", "2a", 0, 0, 0], ["Nb", "4e", 0, 0, 0.3999], ["Au", "4e", 0, 0, 0.1995]], "relaxed_in": "r²SCAN", "starting_structure": "a measured one from the Crystallography Open Database"}, "values": {"conductivity_W_per_m_K": 6.1, "conductivity_by_axis_W_per_m_K": {"a": 7.1, "b": 7.1, "c": 4.1}, "isotopically_pure_conductivity_W_per_m_K": 6.1, "conductivity_in_100_nm_grains_W_per_m_K": 3.9, "lattice_thermal_diffusivity_mm2_per_s": 2.7, "isochoric_heat_capacity_MJ_per_m3_K": 2.24, "heat_carriers": {"median_free_path_nm": 24, "median_speed_km_per_s": 1.8, "median_lifetime_ps": 13, "percent_of_heat_capacity_that_carries_half_the_heat": 1.9}, "frequency_below_which_heat_is_carried_cm-1": {"50%": 51, "90%": 159}, "percent_of_heat_by_frequency_cm-1": {"0 to 20": 12, "20 to 40": 27, "40 to 60": 18, "60 to 80": 11, "80 to 100": 6, "100 to 120": 5, "120 to 140": 4, "140 to 160": 6, "160 to 180": 5, "over 180": 4}, "percent_of_heat_by_branch": {"1": 26, "2": 17, "3": 26, "4": 4, "5": 5, "6": 2, "7 to 15": 20}, "modes_that_carry_the_most_heat": [{"branch": 3, "at": "q = (1/19, 0, 0)", "equivalent_wavevectors": 4, "frequency_cm-1": 23, "speed_km_per_s": 4.2, "lifetime_ps": 200, "percent_of_heat": 6.3}, {"branch": 3, "at": "q = (0, 0, 1/5)", "equivalent_wavevectors": 2, "frequency_cm-1": 21, "speed_km_per_s": 4.7, "lifetime_ps": 230, "percent_of_heat": 3.4}, {"branch": 3, "at": "q = (1/19, 0, 1/5)", "equivalent_wavevectors": 8, "frequency_cm-1": 30, "speed_km_per_s": 4.3, "lifetime_ps": 59, "percent_of_heat": 3.0}, {"branch": 1, "at": "q = (1/19, 0, 1/5)", "equivalent_wavevectors": 8, "frequency_cm-1": 15, "speed_km_per_s": 2.1, "lifetime_ps": 230, "percent_of_heat": 2.7}, {"branch": 1, "at": "q = (1/19, 1/19, 0)", "equivalent_wavevectors": 4, "frequency_cm-1": 13, "speed_km_per_s": 1.7, "lifetime_ps": 630, "percent_of_heat": 2.5}, {"branch": 1, "at": "q = (1/19, 0, 0)", "equivalent_wavevectors": 4, "frequency_cm-1": 12, "speed_km_per_s": 2.2, "lifetime_ps": 150, "percent_of_heat": 1.3}, {"branch": 3, "at": "q = (1/19, 1/19, 1/5)", "equivalent_wavevectors": 8, "frequency_cm-1": 39, "speed_km_per_s": 4.3, "lifetime_ps": 27, "percent_of_heat": 1.2}, {"branch": 1, "at": "q = (1/19, 1/19, 1/5)", "equivalent_wavevectors": 8, "frequency_cm-1": 15, "speed_km_per_s": 1.8, "lifetime_ps": 140, "percent_of_heat": 1.1}], "heat_capacity_weighted_anharmonic_linewidth_percent_of_frequency": 0.91, "cubic_forces_at_classical_thermal_displacements_percent_of_harmonic": 14, "four_phonon_percent_of_heat_carrying_phonons_scattering": 7, "tunnelling_percent_of_conductivity": 1}, "ground_state": {"method": "r²SCAN", "program": "dft", "energy_above_hull_meV_per_atom": 0, "magnetic_order": "none"}, "notes_on_the_results": {"notes": ["The conductivity would be 8% higher without four-phonon scattering, and unchanged in the relaxation-time approximation.", "Our own correction for the longest sound waves, which phono3py's mesh samples poorly, gives 10% of the conductivity.", "A separate calculation of its harmonic spectrum, by frozen waves, found no imaginary mode at its own wavevectors."]}, "run_times": {"this_property": ["Drawing of randomly displaced supercells: 1 s on 4 vCPUs (AMD EPYC).", "r²SCAN single point, 106 runs: from 8 s (20 atoms, 48 k-points) to 1.8 min (30 atoms, 80 k-points) on 16 vCPUs (AMD EPYC), summing to 30 min.", "phono3py and FourPhonon, phonon Boltzmann transport with three-phonon scattering and randomly sampled four-phonon processes, after a fit of force constants to given forces (5 atoms, 3,610 three-phonon q-points): 3.6 min on 16 vCPUs (AMD EPYC).", "Together these used 9.0 vCPU-hours."]}}